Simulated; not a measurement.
{"material": "AuGa on GaN(000-1)", "family": "contacts to nitride semiconductors", "design": {"semiconductor": "GaN", "face": "(000-1)", "contact": "AuGa"}, "name": "AuGa on GaN(000-1)", "semiconductor": "GaN", "semiconductor_face": "(000-1)", "contact": "AuGa", "contact_structure": "relaxed from COD 9008926", "contact_space_group": "Pnma", "spin": "none, so any magnetic order is left out", "terminating_element": null, "segregated_element": null, "method": "Periodic cells of alternating semiconductor and contact, each with two interfaces and its own orientation of the contact, which takes the strain. The learned potential PET-MAD chose each cell's endings and arrangement. Our DFT code then relaxed all but the semiconductor's middle in r²SCAN (PAW, 480 eV). A barrier joins r²SCAN's Fermi level to the bulk's HSE06 band edges through the electrostatic potential in that middle, with spin–orbit coupling in the valence edge. It is the named face's, and the interface energy is the mean of that face's and the opposite one's. The interface energy is against the bulk semiconductor and the strained contact, whose strain energy is the learned potential's, at the chemical potentials given, which are in the middle of any range that is left free, and against the pure element for any added atoms. That with no reservoir has each cell at the potentials that favour it least, of those that the two crystals allow. A relaxation has settled once its forces are under 0.12 eV/Å and the next step promises under 0.03 eV, or once they are under 0.35 eV/Å and two steps have gained under 0.03 eV.", "check_against_measurements": {"summary": "This method failed its comparison with measurements on such contacts. Against published electron barriers of 13 contacts on GaN and AlN, it was 1.16 eV off (root mean square), though studies of n-type and p-type layers differ by more than that among themselves. Within one study, the difference between two contacts was 1.00 eV off, which is worse than the 0.42 eV of predicting none. AlGaN₂, BN, most compounds and interface energies are unchecked. That comparison came before the search was made to favour stoichiometric faces, and a rerun of most of its cases was still worse than predicting none. The calculated gaps of GaN and AlN are 3.15 and 5.61 eV, against a measured 3.43 (Liu et al., MRS Proceedings) and 6.02 (Physical Review B 82, 075208, 2010). So these values are this method's, and aren't known to be a real contact's.", "properties": {}}, "notes": ["on this polar face the barrier is rough, as the potential's slope in the semiconductor's middle is followed in a straight line to the face", "every interface is clean and at 0 K; the search lets the outer 3 to 4 Å of each crystal mix, which for a reactive metal can take up most or all of the contact, as that may be only 11 Å thick", "the search is short and can miss the lowest arrangement, and the barriers have no image lowering or band bending", "the k-mesh is shifted to leave out the zone's centre, so states at a band's very edge aren't sampled; a negative barrier means that the Fermi level lies in the band, and its size is rough", "VASP supplied the band edges' small steps from the k-mesh to the true extrema, and the spin–orbit shift", "in choosing the cells, any more or less N than a stoichiometric face has was priced at whichever end of the semiconductor's range of chemical potentials favours it least", "the search could add or remove outer atoms, so the element that meets the contact needn't be the one that usually ends this face"], "caution": "Some of these results are doubtful; see the notes after them.", "electron_barrier_eV": 1.19, "hole_barrier_eV": 1.97, "hse06_band_gap_eV": 3.15, "interface_energy_J_per_m2": 1.21, "interface_energy_with_no_reservoir_J_per_m2": 1.23, "values_are": "means over the cells", "cells_without_a_result": 0, "barrier_standard_error_eV": 0.22, "barrier_standard_error_is": "from these cells' scatter", "chemical_potentials_against_the_elements_eV": {"Ga": -0.22, "N": -1.09, "Au": -0.22}, "cells": [{"contact_face": "(100)", "contact_strains_percent": [2.1, 0.4], "area_angstrom2": 70.4, "formula": "Au30Ga102N72", "electron_barrier_eV": 0.96, "hole_barrier_eV": 2.19, "interface_energy_J_per_m2": 1.16, "rough_electron_barrier_at_the_opposite_face_eV": 0.99, "k_mesh": [4, 2, 1], "largest_force_eV_per_angstrom": 0.115, "relaxation_settled": true, "thickest_mixed_layer_angstrom": 0.0, "contact_atoms": 60, "contact_atoms_over_3.6_angstrom_from_the_semiconductors": 43, "structure_from_the_learned_potential": {"lattice_angstrom": [[6.377, 0.0, 0.0], [0.0, 11.045, 0.0], [2.2, -3.655, 39.128]], "species": ["Au", "Au", "Au", "Au", "Au", "Au", "Ga", "Ga", "Ga", "Ga", "Ga", "Ga", "Au", "Au", "Au", "Au", "Au", "Au", "Ga", "Ga", "Ga", "Ga", "Ga", "Ga", "Ga", "Ga", "N", "N", "N", "N", "N", "N", "N", "N", "Ga", "Ga", "Ga", "Ga", "Ga", "Ga", "Ga", "Ga", "N", "N", "N", "N", "N", "N", "N", "N", "Ga", "Ga", "Ga", "Ga", "Ga", "Ga", "Ga", "Ga", "N", "N", "N", "N", "N", "N", "N", "N", "Ga", "Ga", "Ga", "Ga", "Ga", "Ga", "Ga", "Ga", "N", "N", "N", "N", "N", "N", "N", "N", "Ga", "Ga", "Ga", "Ga", "Ga", "Ga", "Ga", "Ga", "N", "N", "N", "N", "N", "N", "N", "N", "Ga", "Ga", "Ga", "Ga", "Ga", "Ga", "Ga", "Ga", "N", "N", "N", "N", "N", "N", "N", "N", "Ga", "Ga", "Ga", "Ga", "Ga", "Ga", "Ga", "Ga", "N", "N", "N", "N", "N", "N", "N", "N", "Ga", "Ga", "Ga", "Ga", "Ga", "Ga", "Ga", "Ga", "N", "N", "N", "N", "N", "N", "N", "N", "Ga", "Ga", "Ga", "Ga", "Ga", "Ga", "Ga", "Ga", "N", "N", "N", "N", "N", "N", "N", "N", "Ga", "Ga", "Ga", "Ga", "Ga", "Ga", "Au", "Au", "Au", "Au", "Au", "Au", "Ga", "Ga", "Ga", "Ga", "Ga", "Ga", "Au", "Au", "Au", "Au", "Au", "Au", "Ga", "Ga", "Ga", "Ga", "Ga", "Ga", "Au", "Au", "Au", "Au", "Au", "Au", "Ga", "Ga", "Ga", "Ga", "Ga", "Ga"], "cartesian_positions_angstrom": [[3.339, 10.136, -16.009], [3.35, 2.825, -15.926], [3.361, 6.551, -15.962], [5.666, 4.653, -15.942], [5.664, 0.99, -15.93], [5.657, 8.356, -15.938], [1.811, 0.921, -14.98], [1.836, 4.724, -14.946], [1.742, 8.348, -14.923], [4.748, 2.819, -13.654], [4.704, 10.121, -13.69], [4.687, 6.525, -13.624], [2.205, 2.796, -13.163], [-0.003, 4.756, -13.135], [-0.018, 0.881, -13.116], [2.303, 10.204, -13.016], [-0.02, 8.31, -12.996], [2.308, 6.539, -12.97], [1.586, 8.267, -10.743], [1.613, 2.752, -10.712], [3.149, 10.99, -10.726], [4.872, 8.277, -10.734], [3.153, 5.588, -10.719], [6.37, 5.481, -10.691], [0.014, 0.039, -10.697], [4.771, 2.754, -10.688], [3.228, 9.135, -10.09], [4.733, 0.906, -10.097], [3.202, 3.729, -10.092], [4.789, 6.44, -10.079], [-0.001, 3.632, -10.047], [0.034, 9.25, -10.027], [1.611, 0.928, -10.023], [1.545, 6.445, -10.003], [3.201, 9.178, -8.105], [4.785, 6.441, -8.098], [1.6, 0.92, -8.073], [3.191, 3.697, -8.097], [4.765, 0.91, -8.099], [0.013, 9.216, -8.072], [1.58, 6.444, -8.058], [0.0, 3.665, -8.076], [4.772, 2.752, -7.48], [4.797, 8.277, -7.47], [3.187, 11.021, -7.474], [3.189, 5.529, -7.468], [6.368, 0.014, -7.466], [1.606, 2.765, -7.467], [1.601, 8.287, -7.458], [6.366, 5.507, -7.462], [-0.004, 5.518, -5.498], [1.598, 8.286, -5.497], [-0.002, 0.004, -5.501], [1.599, 2.762, -5.5], [3.19, 5.524, -5.502], [4.787, 8.282, -5.504], [3.19, -0.008, -5.506], [4.779, 2.758, -5.506], [4.782, 6.443, -4.874], [6.378, 9.206, -4.877], [4.778, 0.919, -4.877], [6.375, 3.676, -4.879], [1.592, 6.441, -4.878], [3.193, 9.201, -4.874], [1.597, 0.919, -4.88], [3.19, 3.683, -4.877], [4.783, 6.443, -2.917], [6.377, 9.204, -2.917], [4.783, 0.92, -2.917], [6.377, 3.682, -2.917], [1.594, 6.443, -2.917], [3.188, 9.204, -2.917], [1.594, 0.92, -2.917], [3.188, 3.682, -2.917], [0.0, 5.522, -2.277], [1.594, 8.284, -2.277], [0.0, 0.0, -2.277], [1.594, 2.761, -2.277], [3.188, 5.522, -2.277], [4.783, 8.284, -2.277], [3.188, 0.0, -2.277], [4.783, 2.761, -2.277], [0.0, 5.522, -0.32], [1.594, 8.284, -0.32], [0.0, 0.0, -0.32], [1.594, 2.761, -0.32], [3.188, 5.522, -0.32], [4.783, 8.284, -0.32], [3.188, 0.0, -0.32], [4.783, 2.761, -0.32], [4.783, 6.443, 0.32], [6.377, 9.204, 0.32], [4.783, 0.92, 0.32], [6.377, 3.682, 0.32], [1.594, 6.443, 0.32], [3.188, 9.204, 0.32], [1.594, 0.92, 0.32], [3.188, 3.682, 0.32], [4.783, 6.443, 2.277], [6.377, 9.204, 2.277], [4.783, 0.92, 2.277], [6.377, 3.682, 2.277], [1.594, 6.443, 2.277], [3.188, 9.204, 2.277], [1.594, 0.92, 2.277], [3.188, 3.682, 2.277], [0.0, 5.522, 2.917], [1.594, 8.284, 2.917], [0.0, 0.0, 2.917], [1.594, 2.761, 2.917], [3.188, 5.522, 2.917], [4.783, 8.284, 2.917], [3.188, 0.0, 2.917], [4.783, 2.761, 2.917], [-0.001, 5.534, 4.869], [1.595, 8.282, 4.871], [0.0, -0.004, 4.859], [1.597, 2.768, 4.864], [3.191, 5.532, 4.868], [4.784, 8.281, 4.866], [3.188, -0.003, 4.863], [4.783, 2.77, 4.855], [4.782, 6.448, 5.536], [6.375, 9.2, 5.518], [4.784, 0.928, 5.486], [6.373, 3.691, 5.496], [1.596, 6.443, 5.531], [3.191, 9.197, 5.514], [1.591, 0.92, 5.49], [3.194, 3.692, 5.507], [4.787, 0.932, 7.419], [6.37, 3.701, 7.432], [3.201, 3.706, 7.45], [1.583, 0.917, 7.429], [3.201, 9.19, 7.462], [6.364, 9.195, 7.466], [1.599, 6.439, 7.484], [4.779, 6.454, 7.495], [1.593, 2.777, 8.022], [3.196, 11.048, 8.033], [6.358, 11.042, 8.081], [4.789, 2.765, 8.098], [1.593, 8.287, 8.119], [-0.002, 5.523, 8.13], [3.191, 5.528, 8.162], [4.785, 8.285, 8.175], [1.591, 2.766, 9.934], [3.188, 0.029, 9.946], [6.356, 0.011, 10.024], [4.799, 2.765, 10.041], [1.595, 8.303, 10.054], [6.348, 5.524, 10.08], [3.213, 5.53, 10.138], [4.792, 8.271, 10.162], [1.592, 0.934, 10.492], [3.18, 3.65, 10.665], [3.183, 9.254, 10.676], [4.76, 0.926, 10.703], [0.028, 3.671, 10.697], [1.583, 6.457, 10.718], [4.789, 6.436, 10.793], [0.02, 9.226, 10.757], [2.931, 3.227, 12.53], [2.942, 9.694, 12.533], [0.306, 3.36, 12.61], [4.382, 0.941, 12.635], [1.365, 6.468, 12.614], [0.306, 9.571, 12.664], [1.467, 0.94, 12.736], [5.219, 6.302, 13.035], [4.805, 2.972, 14.213], [4.778, 9.974, 14.234], [2.341, 4.896, 14.285], [2.218, 8.106, 14.302], [0.196, 0.957, 14.903], [5.986, 7.887, 15.035], [6.067, 5.008, 15.126], [3.137, 6.532, 16.138], [2.992, 10.164, 16.059], [3.005, 2.866, 16.047], [5.479, 6.544, 17.219], [5.548, 10.271, 17.004], [5.551, 2.791, 16.991], [1.465, 8.351, 17.125], [1.569, 1.005, 17.069], [1.484, 4.705, 17.116], [3.994, 8.46, 18.227], [4.024, 1.006, 18.172], [4.01, 4.608, 18.202], [0.864, 6.536, 19.108], [0.782, 10.204, 19.031], [0.776, 2.828, 19.022], [4.694, 6.527, 20.108], [4.702, 10.229, 20.134], [4.689, 2.824, 20.125], [2.296, 8.402, 20.212], [2.287, 1.001, 20.131], [2.299, 4.64, 20.159], [6.177, 8.381, 21.236], [6.196, 1.01, 21.23], [6.197, 4.669, 21.187], [2.985, 6.515, 22.081], [3.005, 10.231, 22.118], [2.99, 2.846, 22.119]]}, "structure_relaxed_in_r2scan": {"lattice_angstrom": [[6.377, 0.0, 0.0], [0.0, 11.045, 0.0], [2.256, -3.67, 39.119]], "species": ["Au", "Au", "Au", "Au", "Au", "Au", "Ga", "Ga", "Ga", "Ga", "Ga", "Ga", "Au", "Au", "Au", "Au", "Au", "Au", "Ga", "Ga", "Ga", "Ga", "Ga", "Ga", "Ga", "Ga", "N", "N", "N", "N", "N", "N", "N", "N", "Ga", "Ga", "Ga", "Ga", "Ga", "Ga", "Ga", "Ga", "N", "N", "N", "N", "N", "N", "N", "N", "Ga", "Ga", "Ga", "Ga", "Ga", "Ga", "Ga", "Ga", "N", "N", "N", "N", "N", "N", "N", "N", "Ga", "Ga", "Ga", "Ga", "Ga", "Ga", "Ga", "Ga", "N", "N", "N", "N", "N", "N", "N", "N", "Ga", "Ga", "Ga", "Ga", "Ga", "Ga", "Ga", "Ga", "N", "N", "N", "N", "N", "N", "N", "N", "Ga", "Ga", "Ga", "Ga", "Ga", "Ga", "Ga", "Ga", "N", "N", "N", "N", "N", "N", "N", "N", "Ga", "Ga", "Ga", "Ga", "Ga", "Ga", "Ga", "Ga", "N", "N", "N", "N", "N", "N", "N", "N", "Ga", "Ga", "Ga", "Ga", "Ga", "Ga", "Ga", "Ga", "N", "N", "N", "N", "N", "N", "N", "N", "Ga", "Ga", "Ga", "Ga", "Ga", "Ga", "Ga", "Ga", "N", "N", "N", "N", "N", "N", "N", "N", "Ga", "Ga", "Ga", "Ga", "Ga", "Ga", "Au", "Au", "Au", "Au", "Au", "Au", "Ga", "Ga", "Ga", "Ga", "Ga", "Ga", "Au", "Au", "Au", "Au", "Au", "Au", "Ga", "Ga", "Ga", "Ga", "Ga", "Ga", "Au", "Au", "Au", "Au", "Au", "Au", "Ga", "Ga", "Ga", "Ga", "Ga", "Ga"], "cartesian_positions_angstrom": [[3.219, 10.134, -16.021], [3.28, 2.822, -15.922], [3.278, 6.618, -15.976], [5.644, 4.618, -15.887], [5.599, 0.991, -15.883], [5.589, 8.43, -15.861], [1.745, 0.918, -14.995], [1.827, 4.778, -14.939], [1.671, 8.368, -14.894], [4.742, 2.826, -13.695], [4.704, 10.117, -13.728], [4.672, 6.534, -13.696], [2.142, 2.805, -13.204], [-0.014, 4.782, -13.12], [-0.038, 0.885, -13.089], [2.303, 10.254, -13.015], [-0.04, 8.297, -12.959], [2.317, 6.582, -12.949], [1.596, 8.26, -10.745], [1.604, 2.753, -10.742], [3.155, 10.986, -10.726], [4.895, 8.28, -10.752], [3.168, 5.603, -10.744], [6.381, 5.49, -10.692], [0.025, 0.031, -10.706], [4.783, 2.751, -10.718], [3.242, 9.133, -10.092], [4.738, 0.906, -10.097], [3.205, 3.73, -10.129], [4.8, 6.442, -10.072], [0.004, 3.632, -10.053], [0.055, 9.259, -10.008], [1.621, 0.935, -10.029], [1.554, 6.441, -9.994], [3.21, 9.175, -8.116], [4.792, 6.442, -8.109], [1.606, 0.921, -8.086], [3.196, 3.698, -8.13], [4.768, 0.91, -8.113], [0.023, 9.217, -8.073], [1.586, 6.442, -8.063], [0.004, 3.663, -8.091], [4.773, 2.754, -7.483], [4.805, 8.278, -7.462], [3.192, 11.02, -7.472], [3.197, 5.524, -7.468], [6.374, 0.02, -7.46], [1.614, 2.768, -7.472], [1.612, 8.286, -7.449], [6.37, 5.504, -7.458], [-0.002, 5.517, -5.503], [1.603, 8.286, -5.498], [-0.0, 0.008, -5.504], [1.603, 2.764, -5.51], [3.194, 5.522, -5.509], [4.79, 8.282, -5.506], [3.192, -0.008, -5.511], [4.78, 2.759, -5.516], [4.785, 6.443, -4.871], [6.382, 9.209, -4.874], [4.78, 0.922, -4.874], [6.377, 3.674, -4.877], [1.596, 6.44, -4.875], [3.197, 9.202, -4.869], [1.6, 0.922, -4.877], [3.193, 3.684, -4.874], [4.783, 6.443, -2.917], [6.377, 9.204, -2.917], [4.783, 0.92, -2.917], [6.377, 3.682, -2.917], [1.594, 6.443, -2.917], [3.188, 9.204, -2.917], [1.594, 0.92, -2.917], [3.188, 3.682, -2.917], [0.0, 5.522, -2.277], [1.594, 8.284, -2.277], [0.0, 0.0, -2.277], [1.594, 2.761, -2.277], [3.188, 5.522, -2.277], [4.783, 8.284, -2.277], [3.188, 0.0, -2.277], [4.783, 2.761, -2.277], [0.0, 5.522, -0.32], [1.594, 8.284, -0.32], [0.0, 0.0, -0.32], [1.594, 2.761, -0.32], [3.188, 5.522, -0.32], [4.783, 8.284, -0.32], [3.188, 0.0, -0.32], [4.783, 2.761, -0.32], [4.783, 6.443, 0.32], [6.377, 9.204, 0.32], [4.783, 0.92, 0.32], [6.377, 3.682, 0.32], [1.594, 6.443, 0.32], [3.188, 9.204, 0.32], [1.594, 0.92, 0.32], [3.188, 3.682, 0.32], [4.783, 6.443, 2.277], [6.377, 9.204, 2.277], [4.783, 0.92, 2.277], [6.377, 3.682, 2.277], [1.594, 6.443, 2.277], [3.188, 9.204, 2.277], [1.594, 0.92, 2.277], [3.188, 3.682, 2.277], [0.0, 5.522, 2.917], [1.594, 8.284, 2.917], [0.0, 0.0, 2.917], [1.594, 2.761, 2.917], [3.188, 5.522, 2.917], [4.783, 8.284, 2.917], [3.188, 0.0, 2.917], [4.783, 2.761, 2.917], [-0.0, 5.534, 4.873], [1.596, 8.282, 4.874], [-0.0, -0.003, 4.863], [1.597, 2.768, 4.869], [3.192, 5.532, 4.873], [4.784, 8.281, 4.87], [3.188, -0.002, 4.868], [4.783, 2.77, 4.859], [4.784, 6.448, 5.536], [6.376, 9.201, 5.516], [4.785, 0.929, 5.486], [6.374, 3.692, 5.496], [1.598, 6.444, 5.529], [3.193, 9.199, 5.514], [1.591, 0.921, 5.492], [3.195, 3.692, 5.506], [4.789, 0.932, 7.426], [6.372, 3.7, 7.44], [3.204, 3.702, 7.456], [1.583, 0.917, 7.438], [3.205, 9.19, 7.467], [6.366, 9.195, 7.47], [1.603, 6.438, 7.489], [4.784, 6.454, 7.502], [1.595, 2.777, 8.023], [3.199, 11.048, 8.032], [6.359, 11.04, 8.078], [4.793, 2.765, 8.101], [1.596, 8.288, 8.116], [0.004, 5.523, 8.13], [3.195, 5.525, 8.158], [4.788, 8.286, 8.172], [1.591, 2.761, 9.945], [3.183, 0.03, 9.955], [6.363, 0.009, 10.033], [4.805, 2.77, 10.056], [1.6, 8.306, 10.059], [6.359, 5.522, 10.09], [3.223, 5.526, 10.142], [4.799, 8.278, 10.172], [1.591, 0.933, 10.491], [3.182, 3.648, 10.669], [3.187, 9.257, 10.68], [4.761, 0.928, 10.698], [0.035, 3.671, 10.706], [1.597, 6.458, 10.718], [4.8, 6.44, 10.776], [0.028, 9.228, 10.76], [2.923, 3.224, 12.542], [2.944, 9.691, 12.545], [0.33, 3.379, 12.639], [4.426, 0.941, 12.632], [1.452, 6.467, 12.622], [0.337, 9.558, 12.687], [1.424, 0.941, 12.733], [5.268, 6.338, 12.986], [4.809, 2.95, 14.197], [4.79, 9.998, 14.219], [2.305, 4.845, 14.305], [2.207, 8.141, 14.313], [0.188, 0.938, 14.92], [5.995, 7.878, 14.993], [6.048, 5.023, 15.085], [3.109, 6.528, 16.098], [2.99, 10.162, 16.05], [3.007, 2.842, 16.036], [5.416, 6.548, 17.173], [5.484, 10.31, 17.009], [5.489, 2.736, 16.995], [1.419, 8.348, 17.079], [1.561, 1.0, 17.063], [1.464, 4.688, 17.074], [3.973, 8.497, 18.184], [3.97, 0.999, 18.222], [4.003, 4.582, 18.162], [0.823, 6.544, 19.035], [0.788, 10.214, 18.976], [0.766, 2.814, 18.977], [4.733, 6.541, 20.081], [4.722, 10.23, 20.176], [4.698, 2.818, 20.156], [2.3, 8.403, 20.159], [2.262, 1.006, 20.176], [2.291, 4.644, 20.089], [6.219, 8.367, 21.236], [6.209, 1.016, 21.291], [6.246, 4.681, 21.173], [2.957, 6.495, 21.988], [2.985, 10.189, 22.103], [2.926, 2.891, 22.09]]}}, {"contact_face": "(001)", "contact_strains_percent": [2.9, 2.1], "area_angstrom2": 70.4, "formula": "Au24Ga94N72", "electron_barrier_eV": 1.41, "hole_barrier_eV": 1.74, "interface_energy_J_per_m2": 1.25, "rough_electron_barrier_at_the_opposite_face_eV": 0.99, "k_mesh": [4, 2, 1], "largest_force_eV_per_angstrom": 0.052, "relaxation_settled": true, "thickest_mixed_layer_angstrom": 0.0, "contact_atoms": 46, "contact_atoms_over_3.6_angstrom_from_the_semiconductors": 28, "structure_from_the_learned_potential": {"lattice_angstrom": [[6.377, 0.0, 0.0], [0.0, 11.045, 0.0], [-3.271, -0.179, 35.706]], "species": ["Ga", "Ga", "Ga", "Ga", "Ga", "Ga", "Au", "Au", "Au", "Au", "Au", "Ga", "Au", "Ga", "Ga", "Ga", "Ga", "Ga", "Ga", "Ga", "Ga", "N", "N", "N", "N", "N", "N", "N", "N", "Ga", "Ga", "Ga", "Ga", "Ga", "Ga", "Ga", "Ga", "N", "N", "N", "N", "N", "N", "N", "N", "Ga", "Ga", "Ga", "Ga", "Ga", "Ga", "Ga", "Ga", "N", "N", "N", "N", "N", "N", "N", "N", "Ga", "Ga", "Ga", "Ga", "Ga", "Ga", "Ga", "Ga", "N", "N", "N", "N", "N", "N", "N", "N", "Ga", "Ga", "Ga", "Ga", "Ga", "Ga", "Ga", "Ga", "N", "N", "N", "N", "N", "N", "N", "N", "Ga", "Ga", "Ga", "Ga", "Ga", "Ga", "Ga", "Ga", "N", "N", "N", "N", "N", "N", "N", "N", "Ga", "Ga", "Ga", "Ga", "Ga", "Ga", "Ga", "Ga", "N", "N", "N", "N", "N", "N", "N", "N", "Ga", "Ga", "Ga", "Ga", "Ga", "Ga", "Ga", "Ga", "N", "N", "N", "N", "N", "N", "N", "N", "Ga", "Ga", "Ga", "Ga", "Ga", "Ga", "Ga", "Ga", "N", "N", "N", "N", "N", "N", "N", "N", "Ga", "Ga", "Ga", "Ga", "Ga", "Ga", "Au", "Au", "Au", "Au", "Au", "Au", "Ga", "Ga", "Au", "Au", "Au", "Au", "Au", "Au", "Ga", "Ga", "Ga", "Ga", "Ga", "Ga", "Ga", "Au", "Au", "Au", "Au", "Au", "Au"], "cartesian_positions_angstrom": [[4.485, 0.006, -15.397], [3.795, 7.314, -15.426], [3.92, 3.676, -15.42], [1.248, 9.01, -13.66], [1.242, 1.999, -13.636], [0.818, 5.544, -13.554], [2.943, -0.032, -13.294], [6.074, -0.018, -13.194], [5.073, 8.444, -13.198], [5.063, 2.568, -13.252], [2.7, 7.092, -12.969], [4.788, 5.496, -13.105], [2.664, 3.947, -12.968], [6.384, 11.041, -10.67], [4.786, 8.287, -10.709], [6.312, 5.512, -10.74], [4.804, 2.738, -10.731], [1.637, 8.228, -10.71], [3.178, -0.004, -10.778], [1.63, 2.811, -10.701], [3.166, 5.528, -10.613], [1.599, 0.955, -10.095], [3.19, 9.212, -10.063], [0.046, 9.182, -10.081], [0.008, 3.678, -10.078], [1.54, 6.403, -10.03], [4.77, 0.899, -10.067], [4.763, 6.455, -10.016], [3.231, 3.68, -10.011], [0.015, 9.194, -8.097], [1.599, 0.928, -8.106], [3.19, 9.207, -8.096], [4.777, 0.913, -8.098], [6.378, 3.678, -8.097], [4.779, 6.447, -8.06], [1.574, 6.429, -8.061], [3.203, 3.676, -8.051], [3.182, 0.0, -7.474], [1.595, 2.761, -7.47], [4.788, 8.293, -7.47], [0.005, 11.041, -7.49], [1.601, 8.275, -7.468], [3.182, 5.523, -7.456], [6.363, 5.509, -7.452], [4.795, 2.749, -7.463], [-0.003, 5.518, -5.492], [1.597, 8.284, -5.501], [0.003, -0.001, -5.515], [1.594, 2.759, -5.502], [3.187, 5.524, -5.492], [4.785, 8.289, -5.503], [3.188, 0.0, -5.507], [4.789, 2.756, -5.499], [4.781, 6.446, -4.876], [6.38, 9.206, -4.879], [4.784, 0.914, -4.88], [6.379, 3.677, -4.873], [1.591, 6.442, -4.875], [3.189, 9.205, -4.878], [1.593, 0.918, -4.88], [3.19, 3.678, -4.878], [4.783, 6.443, -2.917], [6.377, 9.204, -2.917], [4.783, 0.92, -2.917], [6.377, 3.682, -2.917], [1.594, 6.443, -2.917], [3.188, 9.204, -2.917], [1.594, 0.92, -2.917], [3.188, 3.682, -2.917], [0.0, 5.522, -2.277], [1.594, 8.284, -2.277], [0.0, 0.0, -2.277], [1.594, 2.761, -2.277], [3.188, 5.522, -2.277], [4.783, 8.284, -2.277], [3.188, 0.0, -2.277], [4.783, 2.761, -2.277], [0.0, 5.522, -0.32], [1.594, 8.284, -0.32], [0.0, 0.0, -0.32], [1.594, 2.761, -0.32], [3.188, 5.522, -0.32], [4.783, 8.284, -0.32], [3.188, 0.0, -0.32], [4.783, 2.761, -0.32], [4.783, 6.443, 0.32], [6.377, 9.204, 0.32], [4.783, 0.92, 0.32], [6.377, 3.682, 0.32], [1.594, 6.443, 0.32], [3.188, 9.204, 0.32], [1.594, 0.92, 0.32], [3.188, 3.682, 0.32], [4.783, 6.443, 2.277], [6.377, 9.204, 2.277], [4.783, 0.92, 2.277], [6.377, 3.682, 2.277], [1.594, 6.443, 2.277], [3.188, 9.204, 2.277], [1.594, 0.92, 2.277], [3.188, 3.682, 2.277], [0.0, 5.522, 2.917], [1.594, 8.284, 2.917], [0.0, 0.0, 2.917], [1.594, 2.761, 2.917], [3.188, 5.522, 2.917], [4.783, 8.284, 2.917], [3.188, 0.0, 2.917], [4.783, 2.761, 2.917], [0.005, 5.528, 4.87], [1.596, 8.281, 4.868], [-0.001, -0.001, 4.863], [1.595, 2.769, 4.862], [3.189, 5.529, 4.87], [4.785, 8.281, 4.87], [3.187, 0.001, 4.862], [4.782, 2.769, 4.869], [4.785, 6.438, 5.526], [6.38, 9.201, 5.506], [4.78, 0.923, 5.491], [6.38, 3.689, 5.514], [1.597, 6.443, 5.535], [3.188, 9.203, 5.502], [1.591, 0.928, 5.493], [3.183, 3.691, 5.514], [1.584, 0.928, 7.433], [4.776, 0.922, 7.432], [3.186, 9.201, 7.446], [0.01, 3.697, 7.461], [0.008, 9.201, 7.456], [3.177, 3.697, 7.461], [4.789, 6.436, 7.48], [1.604, 6.447, 7.493], [4.78, 2.775, 8.051], [6.371, 11.051, 8.061], [3.173, 0.003, 8.06], [4.781, 8.282, 8.087], [1.593, 2.759, 8.116], [1.603, 8.287, 8.123], [0.011, 5.525, 8.158], [3.196, 5.524, 8.162], [4.773, 2.752, 9.969], [3.163, 0.019, 9.996], [6.346, 11.039, 10.007], [4.801, 8.304, 10.026], [1.586, 2.731, 10.068], [1.61, 8.33, 10.084], [0.019, 5.523, 10.119], [3.217, 5.528, 10.128], [4.756, 0.93, 10.57], [6.38, 9.219, 10.634], [3.22, 9.24, 10.687], [3.186, 3.657, 10.704], [1.559, 0.887, 10.703], [6.361, 3.65, 10.693], [4.81, 6.472, 10.754], [1.622, 6.476, 10.757], [3.408, 3.372, 12.616], [3.539, 9.637, 12.59], [6.118, 3.274, 12.592], [1.377, 0.546, 12.666], [4.99, 6.816, 12.694], [1.646, 6.65, 12.676], [4.672, 1.036, 12.79], [6.095, 9.312, 12.867], [3.364, 5.412, 14.105], [1.59, 2.605, 14.185], [0.157, 5.222, 14.118], [2.05, 8.577, 14.268], [4.487, 1.309, 15.226], [5.559, 9.201, 15.287], [3.732, 7.441, 16.227], [3.224, 10.228, 16.238], [3.236, 3.351, 16.356], [0.516, 7.131, 16.229], [-0.406, 11.072, 17.102], [-0.177, 2.849, 16.506], [5.074, 5.204, 16.226], [1.239, 9.116, 17.608], [1.856, 1.29, 17.08], [2.246, 5.512, 17.27], [4.42, 7.071, 18.717], [3.732, 10.832, 18.671], [4.263, 3.69, 18.859], [-0.794, 9.313, 19.684], [-0.857, 1.413, 19.736], [-0.023, 5.228, 18.539], [2.643, 8.698, 19.801], [2.585, 1.888, 19.659], [2.62, 5.497, 19.959]]}, "structure_relaxed_in_r2scan": {"lattice_angstrom": [[6.377, 0.0, 0.0], [0.0, 11.045, 0.0], [-3.067, -0.018, 35.757]], "species": ["Ga", "Ga", "Ga", "Ga", "Ga", "Ga", "Au", "Au", "Au", "Au", "Au", "Ga", "Au", "Ga", "Ga", "Ga", "Ga", "Ga", "Ga", "Ga", "Ga", "N", "N", "N", "N", "N", "N", "N", "N", "Ga", "Ga", "Ga", "Ga", "Ga", "Ga", "Ga", "Ga", "N", "N", "N", "N", "N", "N", "N", "N", "Ga", "Ga", "Ga", "Ga", "Ga", "Ga", "Ga", "Ga", "N", "N", "N", "N", "N", "N", "N", "N", "Ga", "Ga", "Ga", "Ga", "Ga", "Ga", "Ga", "Ga", "N", "N", "N", "N", "N", "N", "N", "N", "Ga", "Ga", "Ga", "Ga", "Ga", "Ga", "Ga", "Ga", "N", "N", "N", "N", "N", "N", "N", "N", "Ga", "Ga", "Ga", "Ga", "Ga", "Ga", "Ga", "Ga", "N", "N", "N", "N", "N", "N", "N", "N", "Ga", "Ga", "Ga", "Ga", "Ga", "Ga", "Ga", "Ga", "N", "N", "N", "N", "N", "N", "N", "N", "Ga", "Ga", "Ga", "Ga", "Ga", "Ga", "Ga", "Ga", "N", "N", "N", "N", "N", "N", "N", "N", "Ga", "Ga", "Ga", "Ga", "Ga", "Ga", "Ga", "Ga", "N", "N", "N", "N", "N", "N", "N", "N", "Ga", "Ga", "Ga", "Ga", "Ga", "Ga", "Au", "Au", "Au", "Au", "Au", "Au", "Ga", "Ga", "Au", "Au", "Au", "Au", "Au", "Au", "Ga", "Ga", "Ga", "Ga", "Ga", "Ga", "Ga", "Au", "Au", "Au", "Au", "Au", "Au"], "cartesian_positions_angstrom": [[4.419, 0.095, -15.375], [3.882, 7.262, -15.416], [3.588, 3.71, -15.347], [1.115, 8.869, -13.795], [1.321, 1.966, -13.72], [0.805, 5.521, -13.564], [2.867, -0.176, -13.269], [6.089, -0.008, -13.241], [5.0, 8.465, -13.216], [5.123, 2.617, -13.308], [2.655, 7.101, -12.923], [4.759, 5.512, -13.087], [2.647, 3.927, -12.904], [6.4, 11.046, -10.704], [4.778, 8.286, -10.719], [6.325, 5.522, -10.766], [4.798, 2.762, -10.736], [1.648, 8.227, -10.727], [3.184, 0.001, -10.795], [1.645, 2.83, -10.722], [3.173, 5.519, -10.655], [1.602, 0.964, -10.101], [3.196, 9.219, -10.055], [0.046, 9.187, -10.103], [0.01, 3.684, -10.082], [1.548, 6.401, -10.02], [4.782, 0.914, -10.096], [4.768, 6.461, -10.018], [3.246, 3.681, -9.969], [0.019, 9.196, -8.122], [1.601, 0.937, -8.128], [3.193, 9.211, -8.107], [4.782, 0.92, -8.124], [6.381, 3.683, -8.112], [4.783, 6.448, -8.077], [1.579, 6.43, -8.073], [3.208, 3.68, -8.043], [3.187, 0.01, -7.475], [1.594, 2.764, -7.458], [4.794, 8.298, -7.466], [0.008, 11.044, -7.494], [1.602, 8.282, -7.463], [3.187, 5.53, -7.438], [6.366, 5.512, -7.443], [4.805, 2.747, -7.451], [-0.003, 5.52, -5.496], [1.597, 8.287, -5.508], [0.004, 0.001, -5.526], [1.593, 2.761, -5.505], [3.189, 5.528, -5.492], [4.788, 8.293, -5.51], [3.189, 0.005, -5.516], [4.793, 2.756, -5.501], [4.784, 6.451, -4.867], [6.381, 9.21, -4.874], [4.787, 0.916, -4.874], [6.38, 3.682, -4.864], [1.592, 6.447, -4.867], [3.191, 9.209, -4.875], [1.594, 0.92, -4.875], [3.193, 3.68, -4.872], [4.783, 6.443, -2.917], [6.377, 9.204, -2.917], [4.783, 0.92, -2.917], [6.377, 3.682, -2.917], [1.594, 6.443, -2.917], [3.188, 9.204, -2.917], [1.594, 0.92, -2.917], [3.188, 3.682, -2.917], [0.0, 5.522, -2.277], [1.594, 8.284, -2.277], [0.0, 0.0, -2.277], [1.594, 2.761, -2.277], [3.188, 5.522, -2.277], [4.783, 8.284, -2.277], [3.188, 0.0, -2.277], [4.783, 2.761, -2.277], [0.0, 5.522, -0.32], [1.594, 8.284, -0.32], [0.0, 0.0, -0.32], [1.594, 2.761, -0.32], [3.188, 5.522, -0.32], [4.783, 8.284, -0.32], [3.188, 0.0, -0.32], [4.783, 2.761, -0.32], [4.783, 6.443, 0.32], [6.377, 9.204, 0.32], [4.783, 0.92, 0.32], [6.377, 3.682, 0.32], [1.594, 6.443, 0.32], [3.188, 9.204, 0.32], [1.594, 0.92, 0.32], [3.188, 3.682, 0.32], [4.783, 6.443, 2.277], [6.377, 9.204, 2.277], [4.783, 0.92, 2.277], [6.377, 3.682, 2.277], [1.594, 6.443, 2.277], [3.188, 9.204, 2.277], [1.594, 0.92, 2.277], [3.188, 3.682, 2.277], [0.0, 5.522, 2.917], [1.594, 8.284, 2.917], [0.0, 0.0, 2.917], [1.594, 2.761, 2.917], [3.188, 5.522, 2.917], [4.783, 8.284, 2.917], [3.188, 0.0, 2.917], [4.783, 2.761, 2.917], [0.004, 5.524, 4.878], [1.595, 8.278, 4.874], [-0.003, -0.003, 4.871], [1.592, 2.765, 4.869], [3.188, 5.524, 4.877], [4.784, 8.278, 4.876], [3.185, -0.001, 4.868], [4.781, 2.766, 4.877], [4.784, 6.436, 5.521], [6.38, 9.198, 5.503], [4.778, 0.921, 5.49], [6.379, 3.686, 5.511], [1.596, 6.441, 5.53], [3.188, 9.201, 5.497], [1.591, 0.925, 5.491], [3.182, 3.687, 5.51], [1.582, 0.92, 7.442], [4.772, 0.913, 7.443], [3.185, 9.194, 7.451], [0.008, 3.686, 7.469], [0.009, 9.192, 7.462], [3.174, 3.687, 7.467], [4.787, 6.428, 7.484], [1.603, 6.44, 7.499], [4.777, 2.767, 8.045], [6.37, 11.041, 8.053], [3.17, -0.006, 8.059], [4.78, 8.275, 8.078], [1.592, 2.751, 8.115], [1.605, 8.28, 8.12], [0.009, 5.518, 8.146], [3.195, 5.515, 8.151], [4.768, 2.741, 9.977], [3.165, 0.007, 10.012], [6.343, 11.026, 10.011], [4.804, 8.294, 10.026], [1.582, 2.722, 10.086], [1.612, 8.319, 10.096], [0.013, 5.51, 10.118], [3.216, 5.512, 10.127], [4.758, 0.921, 10.548], [6.382, 9.206, 10.626], [3.227, 9.226, 10.696], [3.184, 3.646, 10.705], [1.556, 0.875, 10.701], [6.354, 3.643, 10.687], [4.806, 6.464, 10.74], [1.621, 6.459, 10.737], [3.428, 3.378, 12.635], [3.533, 9.555, 12.626], [6.104, 3.301, 12.601], [1.336, 0.515, 12.654], [4.984, 6.835, 12.68], [1.631, 6.572, 12.659], [4.594, 0.984, 12.753], [6.109, 9.298, 12.86], [3.391, 5.418, 14.128], [1.564, 2.562, 14.157], [0.108, 5.258, 14.137], [2.092, 8.428, 14.28], [4.319, 1.211, 15.162], [5.569, 9.187, 15.285], [3.699, 7.354, 16.38], [3.248, 10.093, 16.235], [3.182, 3.366, 16.274], [0.53, 7.176, 16.249], [-0.453, 11.113, 17.115], [-0.288, 2.806, 16.263], [5.111, 5.206, 16.286], [1.189, 9.193, 17.65], [1.814, 1.191, 16.753], [2.247, 5.45, 17.414], [4.303, 7.044, 18.941], [3.733, 11.064, 18.641], [4.429, 3.707, 18.689], [-0.633, 9.459, 19.796], [-0.766, 1.532, 19.664], [-0.027, 5.504, 18.598], [2.754, 8.96, 19.756], [2.321, 2.173, 19.208], [2.7, 5.19, 20.069]]}}], "notes_on_the_results": {"notes": ["in cell 2 the thin contact has sheared, changed its structure or lost its order, as most atoms in its middle have left its crystal's sites, and the interface energy includes what that gained"]}, "run_times": ["structure search with the learned potential PET-MAD, 2 runs (190 to 204 atoms): 1,141 to 1,145 s each on 16 vCPUs (AMD EPYC).", "r²SCAN relaxation in our DFT code, 2 runs (190 to 204 atoms): 262 to 387 s each on 16 vCPUs (AMD EPYC).", "r²SCAN single point in our DFT code (204 atoms): 1,344 s on 16 vCPUs (Intel Xeon).", "r²SCAN single point in our DFT code (190 atoms): 153 s on 16 vCPUs (AMD EPYC)."]}